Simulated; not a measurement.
{"formula": "ZnAlPSe", "space_group": "R3m", "property": "self-trapping of a carrier as a small polaron", "of": {"carrier": "electron"}, "method": {"name": "r²SCAN supercell at one k-point, searched from several distortions in PBEsol, with the carrier's self-interaction avoided by taking its energy from an orbital of the distorted, neutral cell and its forces from a run with a twentieth of it", "program": "VASP 6.6.1, with our DFT code for the permittivities", "known_error": "In 34 cases in oxides and halides, of which only three were free holes, it agreed with measurement on whether a carrier traps itself."}, "notes": ["A starting distortion around a single atom was calculated for Al and Zn, and for no other element.", "The remaining notes are on the crystal's structure and ground state.", "The gap in r²SCAN is typically 20 to 30% too narrow, by our tests."], "structure": {"cell": {"a": 3.924, "c": 19.337}, "sites": [["Zn", "3a", 0, 0, 0], ["Al", "3a", 0, 0, 0.4908], ["P", "3a", 0, 0, 0.1207], ["Se", "3a", 0, 0, 0.617]], "relaxed_in": "r²SCAN", "starting_structure": "a calculated one, made by putting other elements into a structure from the Materials Project or the Crystallography Open Database and relaxing it with the learned potential PET-OMat"}, "values": {"trapping_energy_eV": 0.0}, "ground_state": {"method": "r²SCAN", "program": "our DFT code", "energy_above_hull_meV_per_atom": 9, "magnetic_order": "none"}, "notes_on_the_results": {"notes": ["The supercell has 48 atoms, and its images lie 10.4 Å apart. In that cell, at one mean-value k-point, away from Γ, VASP relaxed three starting distortions with PBEsol, in which none bound the electron, and then the likeliest of them with r²SCAN. In r²SCAN, at that k-point, the undistorted cell's lowest empty orbital is 43% on Al, 25% on P, 19% on Zn and 12% on Se, counting only what lies within spheres about the atoms, which would miss much of it if it is s-like.", "No self-trapped electron was found. From the likeliest starting structure it spread too far to count as localised in both functionals, even when the forces that it exerts on the atoms were artificially increased. So the trapping energy is given as 0. A large polaron, wider than the cell, isn't ruled out."]}, "run_times": {"this_property": ["Our DFT code, r²SCAN single point (4 atoms, 108 k-points): 4 s on 4 vCPUs (Intel Xeon 6975P-C).", "Our DFT code, r²SCAN DFPT Γ-point phonons, permittivity and Born charges with their ground state (4 atoms, 196 k-points, further k-points of its own for the field's response): 34 s on 4 vCPUs (AMD EPYC)."]}}